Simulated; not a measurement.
{"material": "amorphous SiO₂/largely crystalline HfO₂ with an oxide layer of 75% Be and 25% Th", "family": "dipole layers between amorphous silica and largely crystalline hafnia", "design": {"dopant": "Be", "codopant": "Th", "share": 25}, "added_cations_1e14_per_cm2": {"Be": 5.44, "Th": 1.81}, "method": "Learned potentials made this structure. NEP89 quenched the two films, and PET-MAD relaxed them, and then, with every mass set to 25 u, melted the middle of the stack at 5000 K, held it at 3200 K for 4.5 ps, cooled it to 1400 K in 9 ps and then to 100 K, and relaxed it. r²SCAN at 500 eV (PAW, Γ point, dipole correction) then relaxed it for up to 12 steps, towards 0.12 eV/Å. Atoms tagged 0 stayed where the potentials put them, and those tagged 2 moved as one body. The undoped stacks' and crystalline oxides' values were calculated beforehand in the DFT code, with the same PAW files. A threshold shift is the vacuum step of a blank, which is the same stack with a layer of HfO₂, less this stack's.", "check_against_measurements": "This method missed its check: for six elements, differences between mean shifts were 0.32 V off, where 0.25 was allowed and predicting no change gives 0.44. That supports a large change's direction, and not its size. The other quantities are unchecked. No measured shift was compared for Be. No measured shift was compared for Th.", "limits": "There is no silicon channel, gate metal or fixed charge, and the layer was put at the interface by hand. The potentials have no explicit long-range electrostatics. PET-MAD's energies favour large dipoles more than r²SCAN's do, so it probably exaggerates differences between layers. The slab's free faces can set its gap. The melt's height is fixed by an assumed volume for each oxide, which the added thickness mostly repeats.", "note": "This is one small glass. Its step scatters from glass to glass by 0.6 to 1.2 V, depending on the layer, so only the mean of many is a prediction. A state's shares are as the DFT code divides it among the atoms, and another division would give other shares.", "zero_of_the_shifts": "The blank only adds HfO₂ to HfO₂, which should shift nothing, yet its vacuum step lies 0.26 ± 0.05 V from that of the stack with no layer, for an unknown cause. So the zero of these shifts is unsure by about that much, and those from the blank were mostly more negative than the measured ones. This layer's mean shift is negative from the blank and positive from the stack with no layer, so the calculation doesn't show which way it moves a threshold.", "threshold_shift_of_all_cells_V": {"mean": -0.109, "standard_error": 0.065, "cells": 127, "mean_from_the_stack_with_no_layer": 0.157}, "r2SCAN": {"vacuum_step_hafnia_less_silica_eV": -2.292, "slab_gap_eV": 4.101, "highest_filled_state_shares": {"O": 0.95, "Si": 0.03, "Hf": 0.0, "Be": 0.01, "Th": 0.01}, "lowest_empty_state_shares": {"O": 0.39, "Si": 0.0, "Hf": 0.61, "Be": 0.0, "Th": 0.0}, "threshold_shift_V": 1.544, "largest_force_left_eV_per_angstrom": 0.058, "dopants": {"Be": {"effective_coordination_number": 2.96, "oxygen_bond_angstrom": 1.556, "share_of_its_oxygens_on_Si": 0.44, "share_of_its_oxygens_on_Hf": 0.56}, "Th": {"effective_coordination_number": 5.92, "oxygen_bond_angstrom": 2.371, "share_of_its_oxygens_on_Si": 0.4, "share_of_its_oxygens_on_Hf": 0.5}}, "Si_O_Si_bridges": 42, "oxygens_on_one_Si": 12, "O_O_bonds": 0}, "structure_from_the_learned_potentials": {"cell_angstrom": [10.5, 10.5, 28.0], "elements": "O Si Si O Si Si O O O O O O O O Si Si O Si O O Si O Si O O O O O O O O O Si Si Si Si O Si O O O O O O O O O Si Si Si O O Si O Si Si Si O O Si O Si O O O O O O O O Si O O O O Hf O Hf Hf O O Hf O O Hf O O O O O O O O O Hf O O O O Hf Hf O Hf Hf Hf O O Hf O Hf O O Hf Hf Hf O Hf O Hf Hf O Hf O O O O O O O O O O O O Hf O O Hf O O Hf Hf O O Be O Be Th Be O O O O O O Be Th Be O O Be O", "tags": "001111010100100111101010100001111000001110011111100001000101111000001001212112212111211222221112121212211222212222211212111111122121111222211212111111111111111111", "positions_angstrom": [[3.792, 8.636, 7.682], [7.759, 6.128, 5.949], [9.68, 0.992, 9.36], [9.223, 10.414, 13.9], [10.434, 8.744, 8.876], [1.435, 10.201, 10.864], [2.529, 9.743, 5.753], [4.305, 5.048, 9.876], [0.84, 8.974, 7.556], [9.668, 7.365, 8.9], [9.82, 1.981, 8.085], [0.315, 0.647, 6.065], [0.897, 8.827, 10.177], [5.934, 2.507, 5.659], [5.158, 8.145, 8.424], [7.774, 0.59, 14.081], [6.181, 3.207, 9.805], [3.136, 1.192, 9.131], [3.802, 1.183, 14.532], [5.305, 6.587, 8.041], [2.637, 3.184, 11.4], [7.894, 6.068, 7.56], [5.248, 4.102, 10.827], [7.062, 10.428, 5.613], [6.065, 0.75, 10.318], [6.581, 5.103, 5.501], [7.075, 1.338, 7.811], [5.059, 8.904, 5.376], [7.426, 7.683, 5.54], [5.486, 8.269, 10.04], [1.184, 10.06, 12.448], [7.77, 7.082, 10.982], [8.791, 5.9, 11.414], [0.003, 4.905, 6.088], [1.467, 10.311, 6.838], [2.9, 5.617, 5.882], [6.392, 8.9, 7.681], [5.436, 4.038, 5.966], [5.939, 7.788, 12.709], [7.47, 9.531, 11.472], [8.512, 1.398, 10.392], [0.161, 3.307, 5.935], [8.515, 2.015, 5.762], [5.915, 4.993, 11.975], [0.5, 0.922, 10.297], [2.629, 2.532, 9.887], [2.176, 2.366, 12.756], [7.367, 0.629, 11.243], [6.046, 1.753, 9.043], [7.073, 1.446, 6.192], [10.377, 5.223, 7.687], [4.625, 1.343, 8.39], [3.629, 8.592, 6.046], [8.929, 5.114, 9.97], [6.535, 8.962, 6.042], [9.963, 1.967, 6.465], [4.356, 5.309, 8.306], [0.857, 7.424, 15.327], [9.2, 5.596, 5.367], [2.832, 2.467, 14.254], [2.943, 0.017, 10.289], [6.606, 8.157, 11.251], [9.37, 9.974, 8.866], [1.372, 5.433, 5.414], [4.016, 4.548, 5.295], [2.956, 5.472, 7.508], [5.168, 4.098, 7.582], [2.117, 0.875, 7.912], [1.816, 4.541, 11.345], [3.246, 7.139, 5.474], [9.157, 5.873, 8.54], [7.35, 1.342, 12.695], [4.299, 7.469, 22.705], [1.591, 2.434, 15.323], [0.801, 10.283, 22.66], [6.193, 10.308, 18.615], [2.992, 1.873, 17.944], [0.801, 3.663, 21.17], [4.301, 8.915, 21.183], [7.702, 1.568, 15.35], [6.053, 5.078, 20.688], [2.517, 5.536, 18.658], [9.514, 6.322, 16.852], [6.069, 8.964, 17.084], [4.3, 3.662, 21.172], [4.67, 8.593, 14.91], [4.248, 3.175, 11.679], [6.053, 10.328, 20.698], [0.8, 5.029, 22.645], [7.798, 10.282, 22.659], [7.803, 5.03, 22.645], [2.551, 5.077, 20.689], [7.792, 3.832, 18.942], [7.695, 6.332, 18.517], [2.553, 10.466, 18.487], [7.798, 2.225, 22.701], [3.464, 6.302, 15.282], [7.798, 7.47, 22.703], [7.72, 4.37, 15.318], [6.05, 6.325, 22.275], [7.669, 7.569, 16.909], [4.298, 2.223, 22.703], [0.801, 8.916, 21.185], [1.215, 2.768, 17.242], [7.698, 2.854, 16.827], [2.551, 2.548, 20.888], [9.551, 7.802, 20.893], [7.8, 8.916, 21.184], [9.549, 10.329, 20.703], [5.965, 5.126, 18.485], [6.05, 7.802, 20.892], [2.55, 10.329, 20.701], [9.55, 6.323, 22.275], [9.549, 1.081, 22.284], [2.55, 6.324, 22.275], [0.852, 9.176, 18.924], [9.49, 5.041, 18.543], [0.8, 2.225, 22.7], [9.471, 10.357, 18.547], [6.05, 1.077, 22.282], [9.348, 8.98, 17.059], [0.5, 7.727, 17.293], [2.42, 4.501, 16.924], [2.449, 7.308, 17.544], [9.691, 3.564, 17.044], [0.589, 6.361, 18.809], [5.312, 1.123, 17.355], [9.549, 2.55, 20.889], [4.304, 10.281, 22.657], [4.404, 6.407, 18.58], [4.301, 5.028, 22.645], [5.806, 3.577, 17.143], [0.866, 3.88, 19.032], [0.568, 0.982, 17.96], [4.254, 7.618, 16.718], [9.551, 5.077, 20.687], [6.048, 2.549, 20.889], [7.799, 3.664, 21.17], [2.551, 7.803, 20.893], [7.929, 1.093, 18.138], [4.799, 0.018, 15.669], [2.55, 1.08, 22.283], [4.308, 9.529, 19.109], [0.8, 7.469, 22.704], [1.104, 5.46, 12.267], [5.943, 6.35, 16.552], [10.489, 10.232, 13.244], [9.681, 5.73, 14.561], [3.177, 4.788, 15.575], [4.309, 3.814, 19.064], [6.521, 10.052, 14.38], [3.763, 3.79, 14.592], [7.811, 9.133, 19.104], [10.253, 6.263, 12.054], [7.85, 7.133, 14.912], [5.819, 8.737, 13.896], [6.193, 5.481, 14.086], [4.517, 2.638, 17.885], [1.364, 5.494, 13.828], [8.222, 5.218, 12.814], [2.006, 6.595, 14.701], [3.256, 9.684, 16.757]]}, "structure_after_r2SCAN": {"cell_angstrom": [10.5, 10.5, 28.0], "elements": "O Si Si O Si Si O O O O O O O O Si Si O Si O O Si O Si O O O O O O O O O Si Si Si Si O Si O O O O O O O O O Si Si Si O O Si O Si Si Si O O Si O Si O O O O O O O O Si O O O O Hf O Hf Hf O O Hf O O Hf O O O O O O O O O Hf O O O O Hf Hf O Hf Hf Hf O O Hf O Hf O O Hf Hf Hf O Hf O Hf Hf O Hf O O O O O O O O O O O O Hf O O Hf O O Hf Hf O O Be O Be Th Be O O O O O O Be Th Be O O Be O", "tags": "001111010100100111101010100001111000001110011111100001000101111000001001212112212111211222221112121212211222212222211212111111122121111222211212111111111111111111", "positions_angstrom": [[3.792, 8.636, 7.682], [7.759, 6.128, 5.949], [9.701, 0.99, 9.353], [9.248, 10.372, 13.795], [10.466, 8.736, 8.892], [1.474, 10.238, 10.865], [2.529, 9.743, 5.753], [4.305, 5.045, 9.868], [0.84, 8.974, 7.556], [9.704, 7.348, 8.938], [9.82, 1.981, 8.085], [0.315, 0.647, 6.065], [0.954, 8.857, 10.173], [5.934, 2.507, 5.659], [5.158, 8.145, 8.424], [7.812, 0.572, 13.961], [6.208, 3.192, 9.776], [3.136, 1.23, 9.097], [3.772, 1.232, 14.222], [5.305, 6.587, 8.041], [2.597, 3.258, 11.211], [7.894, 6.068, 7.56], [5.241, 4.057, 10.769], [7.062, 10.428, 5.613], [6.062, 0.729, 10.291], [6.581, 5.103, 5.501], [7.075, 1.338, 7.811], [5.059, 8.904, 5.376], [7.426, 7.683, 5.54], [5.472, 8.295, 10.027], [1.279, 10.063, 12.454], [7.765, 7.073, 10.87], [8.774, 5.895, 11.327], [0.003, 4.905, 6.088], [1.467, 10.311, 6.838], [2.9, 5.617, 5.882], [6.392, 8.9, 7.681], [5.436, 4.038, 5.966], [5.972, 7.776, 12.616], [7.517, 9.528, 11.41], [8.508, 1.419, 10.337], [0.161, 3.307, 5.935], [8.515, 2.015, 5.762], [5.887, 4.944, 11.918], [0.5, 0.935, 10.319], [2.573, 2.618, 9.711], [2.05, 2.43, 12.523], [7.385, 0.625, 11.174], [6.048, 1.741, 9.024], [7.073, 1.446, 6.192], [10.377, 5.223, 7.687], [4.625, 1.343, 8.39], [3.629, 8.592, 6.046], [8.905, 5.06, 9.929], [6.535, 8.962, 6.042], [9.963, 1.967, 6.465], [4.356, 5.309, 8.306], [0.845, 7.531, 15.075], [9.2, 5.596, 5.367], [2.767, 2.497, 13.988], [2.967, 0.112, 10.303], [6.635, 8.169, 11.174], [9.394, 9.961, 8.891], [1.372, 5.433, 5.414], [4.016, 4.548, 5.295], [2.956, 5.472, 7.508], [5.168, 4.098, 7.582], [2.117, 0.875, 7.912], [1.862, 4.663, 11.176], [3.246, 7.139, 5.474], [9.157, 5.873, 8.54], [7.379, 1.364, 12.611], [4.268, 7.528, 22.396], [1.526, 2.413, 15.052], [0.771, 10.342, 22.351], [6.165, 10.38, 18.319], [2.958, 1.952, 17.645], [0.77, 3.723, 20.861], [4.271, 8.974, 20.874], [7.771, 1.567, 15.209], [6.022, 5.138, 20.379], [2.47, 5.593, 18.359], [9.506, 6.42, 16.615], [6.028, 9.038, 16.82], [4.27, 3.722, 20.863], [4.616, 8.657, 14.674], [4.2, 3.109, 11.543], [6.022, 10.388, 20.389], [0.77, 5.088, 22.336], [7.768, 10.342, 22.35], [7.772, 5.089, 22.336], [2.52, 5.136, 20.38], [7.764, 3.889, 18.639], [7.676, 6.376, 18.257], [2.513, 10.552, 18.202], [7.768, 2.284, 22.392], [3.449, 6.376, 15.044], [7.768, 7.529, 22.395], [7.702, 4.42, 15.162], [6.019, 6.384, 21.966], [7.655, 7.662, 16.689], [4.268, 2.282, 22.394], [0.77, 8.976, 20.876], [1.161, 2.824, 16.948], [7.664, 2.932, 16.6], [2.521, 2.608, 20.579], [9.52, 7.861, 20.584], [7.77, 8.975, 20.875], [9.519, 10.388, 20.394], [5.926, 5.199, 18.183], [6.019, 7.861, 20.583], [2.519, 10.389, 20.392], [9.519, 6.383, 21.966], [9.518, 1.141, 21.975], [2.52, 6.384, 21.966], [0.82, 9.252, 18.64], [9.478, 5.114, 18.256], [0.77, 2.284, 22.391], [9.435, 10.436, 18.256], [6.019, 1.137, 21.973], [9.323, 9.069, 16.774], [0.482, 7.822, 17.033], [2.302, 4.589, 16.605], [2.42, 7.391, 17.302], [9.689, 3.649, 16.75], [0.563, 6.438, 18.551], [5.277, 1.2, 17.068], [9.519, 2.609, 20.58], [4.274, 10.34, 22.348], [4.357, 6.457, 18.321], [4.271, 5.088, 22.336], [5.749, 3.644, 16.844], [0.838, 3.943, 18.742], [0.535, 1.05, 17.689], [4.214, 7.711, 16.491], [9.521, 5.136, 20.379], [6.018, 2.609, 20.58], [7.769, 3.723, 20.862], [2.52, 7.862, 20.584], [7.886, 1.162, 17.929], [4.742, 0.088, 15.399], [2.52, 1.139, 21.974], [4.27, 9.573, 18.804], [0.77, 7.528, 22.395], [1.117, 5.514, 12.127], [5.91, 6.442, 16.342], [10.565, 10.215, 13.226], [9.67, 5.731, 14.399], [3.035, 4.867, 15.238], [4.272, 3.866, 18.76], [6.534, 10.065, 14.234], [3.667, 3.826, 14.339], [7.776, 9.175, 18.793], [10.241, 6.272, 11.946], [7.848, 7.164, 14.732], [5.818, 8.773, 13.745], [6.128, 5.54, 13.974], [4.479, 2.711, 17.577], [1.387, 5.518, 13.687], [8.2, 5.232, 12.715], [1.994, 6.702, 14.475], [3.198, 9.766, 16.481]]}, "run_times": ["melt and quench of 2 cells with the learned potential PET-MAD, 64 runs (162 atoms): 2,350 to 7,315 s each on 4 vCPUs (AMD EPYC, Intel Xeon).", "r²SCAN relaxation, 128 runs (162 atoms): 141 to 1,270 s each on 16 vCPUs (AMD EPYC, Intel Xeon).", "HSE06 single point, 4 runs (162 atoms): 645 to 1,052 s each on 16 vCPUs (AMD EPYC, Intel Xeon)."]}